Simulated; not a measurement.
{"title": "The residual resistivity of Al (fcc) with N between the sites, 12.0 for each 100 of all its sites", "composition, at.%": {"Al": 89.3, "N": 10.7}, "the perfect crystal": "Al (fcc), Fm-3m (225)", "series": ["The residual resistivity of Al (fcc) with N between the sites", "The residual resistivity of Al (fcc) with defects, about 12 for each 100 of all the crystal's sites", "The residual resistivity of conductors with N between the sites, about 12 for each 100 of all the crystal's sites"], "method": "The Kubo–Greenwood formula, summed by our own script on the levels and velocities of plane-wave PAW DFT in VASP 6.6.1, in r²SCAN, PBEsol and LDA, all on structures that PBEsol relaxed at 520 eV on 2×2×2 k-points. Each method has one self-consistent run on each cell, on 8 other inequivalent k-points, at 400 eV, with a Gaussian smearing of 0.1 eV and the PBE PAW datasets N and Al. The runs have no spin, and no moments were tried. A periodic cell conducts perfectly by itself, so each one's conductivity, as a mean over directions, was summed with an added scattering rate η of 0.1 to 0.5 eV (a Lorentzian's half width), and fitted to 1/(ρ + aη) + cη. The result is the cells' mean ρ, and the extrapolation is our own. The atoms are at rest, so it leaves out phonons, as well as grain boundaries, surfaces, spin–orbit coupling and localisation beyond the cell.", "structures found by": "Three supercells of different shapes each had 208 Al sites. In each, 25 N atoms were put at random, but at least 2.45 Å apart, on images of one place. That place is the lowest that the learned potential PET-MAD found for a lone one, by relaxing it from 3 holes and points between neighbours. Each cell was shaken and relaxed on PET-MAD, and PBEsol then relaxed its atoms and its cell. The disorder is frozen in, and wasn't annealed. We didn't calculate whether the crystal would hold so much, or would hold it in this form, so a real film may instead have other defects, clusters or a second phase.", "our tests": "We compared about 680 of our results with about 3 defects for each 100 sites, in PBEsol, with the dilute limit by another method and program, which they needn't match exactly. In hosts with ample carriers, about 530 defects with no spin gave a median of 0.99 times that limit, with four fifths between 0.78 and 1.22 times, and all between 0.3 and 2.5. Another 70 weak scatterers, whose limit is under 5 µΩ·cm, gave 0.8 to 2.3 times, and 34 that were run with spin 0.2 to 1.9. In semimetals and other hosts with few carriers, 46 gave 0.1 to 3.3 times. That leaves out the cases that we call unresolved and ten whose guests lay in another place, and no larger amount was compared. The functionals share these errors, so their spread is no bound on them.", "lab check": "This method narrowly passed its lab check on crystals. r²SCAN (or PBEsol, for three with moments) was off by a factor of 1.32 on average, where our limit for passing is 1.35, against the measured residual resistivities of 21 crystals with 2 to 26% of vacancies or solutes. It gave 0.6 to 1.3 times the measured value, but 3.5 times for one nitride whose perfect crystal is unstable. It put in the right order all ten pairs that differ only in amount, and whose measured values differ by over 20%. None had interstitials or exchanged atoms, and none was of NiAl, TiN, Ru, Mo, Rh or Ir.", "results": {"r²SCAN": {"the residual resistivity, in µΩ·cm": 43.2, "the same from each cell alone, µΩ·cm": [43.3, 42.3, 43.9], "the same from η of 0.2 to 0.6 eV, µΩ·cm": 43.6, "the same for the perfect crystal, which should give zero, µΩ·cm": 0.0, "states at the Fermi level, per eV and atom": 0.32, "the perfect crystal's states there": 0.41}, "PBEsol": {"the residual resistivity, in µΩ·cm": 40.1, "the same from each cell alone, µΩ·cm": [39.3, 40.1, 41.0], "the same from η of 0.2 to 0.6 eV, µΩ·cm": 40.6, "the same for the perfect crystal, which should give zero, µΩ·cm": 0.1, "states at the Fermi level, per eV and atom": 0.35, "the perfect crystal's states there": 0.43}, "LDA": {"the residual resistivity, in µΩ·cm": 39.6, "the same from each cell alone, µΩ·cm": [38.5, 39.7, 40.5], "the same from η of 0.2 to 0.6 eV, µΩ·cm": 40.1, "the same for the perfect crystal, which should give zero, µΩ·cm": 0.1, "states at the Fermi level, per eV and atom": 0.35, "the perfect crystal's states there": 0.42}}, "the methods' range, as % of their mean": 9, "the resistivity over the number of defects for each 100 of all the sites, µΩ·cm": {"r²SCAN": 3.6, "PBEsol": 3.3, "LDA": 3.3}, "each element's rough share of the states at the Fermi level within the atoms' spheres, in r²SCAN, %": {"Al": 86, "N": 14}, "the relaxed cells, in PBEsol": {"density, g/cm³": 2.75, "the perfect crystal's density, g/cm³": 2.76, "swelling over the perfect crystal with as many sites, % by volume (unsure by 0.5 points or more)": 6.7, "a guest's mean number of host atoms within 1.25 times its distance from the second nearest": {"Al": 4.0}, "the largest principal strain of any cell against the perfect crystal, at equal volumes, % (unsure by up to 2 points)": 0.5, "rms move of the atoms from their sites, Å": 0.11, "shortest and typical distance from an atom of the first element to the nearest of the second, Å": {"N–N": [2.87, 3.13], "N–Al": [1.83, 1.87], "Al–Al": [2.61, 2.79]}}, "the first cell": {"vectors, Å": [[4.113, -10.261, 10.258], [4.09, -8.214, -12.306], [14.359, 6.159, 0.016]], "atoms, Å": [["N", 15.39, -9.21, 1.03], ["N", 3.12, -5.09, -7.17], ["N", 13.34, 3.09, -0.96], ["N", 15.34, -5.15, 5.13], ["N", 15.3, -11.33, -3.14], ["N", 9.19, -7.29, -5.2], ["N", 9.23, -5.13, -0.95], ["N", 5.09, -3.03, -5.11], ["N", 9.29, -15.42, 1.01], ["N", 17.45, -11.29, 1.03], ["N", 5.2, -11.14, 3.05], ["N", 11.23, 1.06, -1.02], ["N", 17.44, -5.13, 7.25], ["N", 13.33, -1.02, -0.96], ["N", 13.32, -3.08, -7.19], ["N", 11.24, -1.06, -3.02], ["N", 11.35, -9.27, -5.12], ["N", 7.18, -9.21, -7.19], ["N", 17.46, -3.08, -7.16], ["N", 5.16, -9.3, -2.93], ["N", 15.31, -9.23, 5.21], ["N", 19.43, -9.22, 1.03], ["N", 7.22, -15.35, -3.13], ["N", 9.23, -5.12, 5.12], ["N", 17.41, -1.01, -5.11], ["Al", 18.48, -4.16, -10.21], ["Al", 18.46, -6.21, -8.15], ["Al", 18.47, -8.24, -6.15], ["Al", 16.42, -12.39, -4.19], ["Al", 18.44, -10.25, -4.12], ["Al", 20.48, -8.16, -4.21], ["Al", 16.34, -14.39, -2.07], ["Al", 18.43, -12.32, -2.09], ["Al", 20.49, -10.3, -2.05], ["Al", 12.25, -6.2, -10.28], ["Al", 14.33, -4.23, -10.29], ["Al", 16.47, -2.12, -10.33], ["Al", 10.25, -10.25, -8.24], ["Al", 12.3, -8.19, -8.27], ["Al", 14.33, -6.21, -8.19], ["Al", 16.42, -4.24, -8.23], ["Al", 10.23, -12.38, -6.16], ["Al", 12.4, -10.31, -6.26], ["Al", 14.41, -8.19, -6.17], ["Al", 16.41, -6.2, -6.13], ["Al", 18.47, -4.2, -6.03], ["Al", 10.29, -14.38, -4.13], ["Al", 12.26, -12.35, -4.07], ["Al", 14.3, -10.15, -4.18], ["Al", 16.43, -8.18, -4.09], ["Al", 18.49, -6.23, -4.07], ["Al", 10.33, -16.4, -2.12], ["Al", 12.34, -14.36, -2.07], ["Al", 14.28, -12.36, -1.95], ["Al", 16.4, -10.22, -2.08], ["Al", 18.44, -8.22, -2.08], ["Al", 16.34, -12.4, -0.03], ["Al", 18.44, -10.27, -0.18], ["Al", 20.51, -8.12, -0.07], ["Al", 6.21, -8.25, -10.32], ["Al", 8.23, -6.15, -10.32], ["Al", 10.24, -4.14, -10.26], ["Al", 6.17, -10.38, -8.29], ["Al", 8.23, -8.15, -8.34], ["Al", 10.26, -6.17, -8.25], ["Al", 12.23, -4.2, -8.25], ["Al", 14.5, -2.15, -8.3], ["Al", 16.39, -0.08, -8.18], ["Al", 6.15, -12.35, -6.17], ["Al", 8.22, -10.4, -6.14], ["Al", 10.33, -8.26, -6.32], ["Al", 12.32, -6.17, -6.16], ["Al", 14.35, -4.23, -6.08], ["Al", 16.26, -2.09, -6.1], ["Al", 8.19, -12.32, -4.1], ["Al", 10.21, -10.36, -4.08], ["Al", 12.38, -8.13, -4.04], ["Al", 14.38, -6.17, -4.07], ["Al", 16.38, -4.17, -4.01], ["Al", 8.28, -14.28, -2.03], ["Al", 10.26, -12.31, -2.09], ["Al", 12.28, -10.26, -2.01], ["Al", 14.35, -8.17, -2.06], ["Al", 16.41, -6.14, -2.07], ["Al", 18.39, -4.23, -1.92], ["Al", 8.21, -16.46, -0.12], ["Al", 10.34, -14.33, -0.11], ["Al", 12.25, -12.32, 0.0], ["Al", 14.28, -10.31, -0.02], ["Al", 16.38, -8.07, -0.1], ["Al", 18.49, -6.11, 0.01], ["Al", 14.24, -12.38, 2.05], ["Al", 16.38, -10.29, 2.19], ["Al", 18.47, -8.06, 2.15], ["Al", 4.15, -8.24, -8.39], ["Al", 6.21, -6.22, -8.1], ["Al", 8.21, -4.08, -8.26], ["Al", 6.13, -8.19, -6.01], ["Al", 8.22, -6.06, -6.22], ["Al", 10.24, -4.12, -6.18], ["Al", 12.19, -2.06, -6.11], ["Al", 14.32, 0.04, -6.01], ["Al", 6.22, -10.3, -4.1], ["Al", 8.2, -8.31, -3.97], ["Al", 10.26, -6.17, -4.09], ["Al", 12.33, -4.17, -4.05], ["Al", 14.36, -2.14, -4.07], ["Al", 16.46, 0.13, -3.97], ["Al", 6.16, -12.31, -2.06], ["Al", 8.27, -10.3, -2.02], ["Al", 10.28, -8.25, -1.99], ["Al", 12.36, -6.18, -2.02], ["Al", 14.36, -4.14, -2.0], ["Al", 16.45, -2.08, -1.94], ["Al", 8.24, -12.27, -0.03], ["Al", 10.24, -10.26, 0.01], ["Al", 12.26, -8.25, 0.02], ["Al", 14.39, -6.1, 0.0], ["Al", 16.42, -4.08, 0.02], ["Al", 8.27, -14.2, 2.02], ["Al", 10.27, -12.27, 2.02], ["Al", 12.28, -10.27, 2.05], ["Al", 14.24, -8.14, 2.08], ["Al", 16.41, -6.1, 2.03], ["Al", 18.39, -3.99, 2.02], ["Al", 14.24, -10.32, 4.1], ["Al", 16.47, -8.2, 4.1], ["Al", 18.5, -6.12, 4.12], ["Al", 4.27, -6.12, -6.08], ["Al", 6.25, -4.1, -6.14], ["Al", 8.19, -2.03, -6.15], ["Al", 4.01, -8.31, -4.01], ["Al", 6.16, -6.13, -4.01], ["Al", 8.24, -4.09, -4.13], ["Al", 10.19, -2.12, -4.16], ["Al", 12.39, -0.07, -4.11], ["Al", 14.34, 1.96, -4.05], ["Al", 6.21, -8.14, -1.91], ["Al", 8.17, -6.21, -2.07], ["Al", 10.29, -4.12, -2.13], ["Al", 12.27, -2.21, -1.97], ["Al", 14.51, -0.06, -2.07], ["Al", 6.22, -10.22, 0.02], ["Al", 8.22, -8.21, 0.03], ["Al", 10.35, -6.24, 0.05], ["Al", 12.35, -4.17, 0.05], ["Al", 14.45, -2.09, 0.1], ["Al", 16.44, 0.01, 0.07], ["Al", 6.25, -12.24, 1.97], ["Al", 8.26, -10.18, 2.04], ["Al", 10.25, -8.21, 2.06], ["Al", 12.29, -6.15, 2.04], ["Al", 14.34, -4.08, 2.04], ["Al", 16.44, -2.02, 2.08], ["Al", 8.2, -12.16, 4.04], ["Al", 10.26, -10.24, 4.09], ["Al", 12.24, -8.24, 4.1], ["Al", 14.26, -6.17, 3.98], ["Al", 16.45, -4.05, 4.06], ["Al", 14.12, -8.16, 6.18], ["Al", 16.48, -6.26, 6.12], ["Al", 18.51, -4.06, 6.13], ["Al", 20.46, -8.13, 4.19], ["Al", 4.08, -4.07, -3.92], ["Al", 6.2, -1.99, -4.01], ["Al", 8.08, 0.01, -4.09], ["Al", 4.11, -6.16, -1.96], ["Al", 6.12, -4.09, -1.97], ["Al", 8.14, -2.07, -2.03], ["Al", 10.05, -0.05, -1.99], ["Al", 12.26, 2.14, -2.15], ["Al", 14.53, 4.13, -1.99], ["Al", 4.14, -8.17, 0.09], ["Al", 6.14, -6.13, 0.05], ["Al", 8.11, -4.02, 0.06], ["Al", 10.18, -2.1, 0.13], ["Al", 12.23, -0.01, 0.18], ["Al", 14.45, 2.06, 0.17], ["Al", 6.17, -8.12, 2.08], ["Al", 8.21, -6.15, 2.05], ["Al", 10.28, -4.11, 2.08], ["Al", 12.32, -2.05, 2.11], ["Al", 14.38, 0.0, 2.12], ["Al", 6.27, -10.13, 4.19], ["Al", 8.23, -8.19, 4.09], ["Al", 10.32, -6.23, 4.05], ["Al", 12.31, -4.09, 4.07], ["Al", 14.39, -2.04, 4.13], ["Al", 16.43, -0.01, 4.09], ["Al", 6.16, -12.29, 6.18], ["Al", 8.24, -10.23, 6.18], ["Al", 10.23, -8.23, 6.16], ["Al", 12.25, -6.17, 6.14], ["Al", 14.3, -4.02, 6.21], ["Al", 16.42, -1.99, 6.12], ["Al", 12.21, -8.22, 8.22], ["Al", 14.23, -6.11, 8.24], ["Al", 16.32, -4.02, 8.26], ["Al", 2.08, -4.1, -1.94], ["Al", 4.13, -2.03, -1.98], ["Al", 6.1, 0.01, -2.02], ["Al", 4.11, -4.11, 0.06], ["Al", 6.12, -2.03, 0.01], ["Al", 8.11, -0.01, 0.01], ["Al", 10.09, 2.11, 0.04], ["Al", 12.21, 4.15, 0.1], ["Al", 4.14, -6.12, 2.07], ["Al", 6.15, -4.08, 2.06], ["Al", 8.18, -2.03, 2.06], ["Al", 10.22, -0.01, 2.1], ["Al", 12.32, 1.99, 2.16], ["Al", 4.14, -8.15, 4.1], ["Al", 6.16, -6.13, 4.09], ["Al", 8.14, -4.04, 4.04], ["Al", 10.28, -2.02, 4.06], ["Al", 12.32, -0.04, 4.15], ["Al", 6.17, -8.2, 6.15], ["Al", 8.16, -6.23, 6.2], ["Al", 10.31, -4.02, 6.18], ["Al", 12.35, -2.05, 6.11], ["Al", 6.23, -10.25, 8.21], ["Al", 8.24, -8.2, 8.2], ["Al", 10.24, -6.19, 8.23], ["Al", 2.12, -2.05, 0.02], ["Al", 4.1, 0.01, -0.03], ["Al", 6.11, 2.05, 0.01], ["Al", 2.1, -4.14, 2.07], ["Al", 4.12, -2.05, 2.01], ["Al", 6.14, -0.01, 2.01], ["Al", 4.11, -4.16, 4.1], ["Al", 4.12, -6.16, 6.09], ["Al", 4.21, -8.24, 8.12], ["Al", 4.18, -8.18, -12.28]]}, "run_times": ["relaxations with the learned potential PET-MAD, and not DFT, 5 runs (59 to 233 atoms): 30 to 1,782 s each on 4 vCPUs (AMD EPYC).", "PBEsol relaxation, in VASP, 6 runs (208 to 233 atoms): 414 to 3,440 s each on 32 vCPUs (AMD EPYC, Intel Xeon).", "r²SCAN single point with optical matrix elements, in VASP, 6 runs (208 to 233 atoms): 812 to 3,503 s each on 32 vCPUs (AMD EPYC, Intel Xeon).", "PBEsol single point with optical matrix elements, in VASP, 6 runs (208 to 233 atoms): 321 to 1,235 s each on 32 vCPUs (AMD EPYC, Intel Xeon).", "LDA single point with optical matrix elements, in VASP, 6 runs (208 to 233 atoms): 353 to 1,243 s each on 32 vCPUs (AMD EPYC, Intel Xeon)."]}